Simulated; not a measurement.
{"formula": "CuBC4N4", "space_group": "P-43m", "property": "large polarons", "method": {"name": "r²SCAN, by Fröhlich's model and Feynman's solution of it, from the band masses, the Born charges and the vibrations at Γ", "program": "dft", "known_error": "In our tests on six simple semiconductors and halides, the electrons' coupling lay within 20% of the value that follows from measurements in five (listed by Devreese, arXiv:cond-mat/0004497) and was half of it in CuCl (whose measured phonon we took from memory), and holes, edges of d or f bands and compounds of Pb, Bi or Po weren't tested."}, "notes": ["Masses are in electron masses, at the polar phonons' energy from each band edge, and α is the Fröhlich coupling. The model leaves out short-range forces, which can trap a carrier whatever its α.", "Here k is in the reciprocal vectors of the cell that is given.", "The remaining notes are on the crystal's structure and ground state.", "The gap in r²SCAN is typically 20 to 30% too narrow, by our tests."], "structure": {"cell": {"a": 5.385}, "sites": [["Cu", "1a", 0, 0, 0], ["B", "1b", 0.5, 0.5, 0.5], ["C", "4e", 0.3303, 0.3303, 0.3303], ["N", "4e", 0.2067, 0.2067, 0.2067]], "relaxed_in": "r²SCAN", "starting_structure": "a measured one from the Crystallography Open Database"}, "values": {"electron_frohlich_coupling": 0.538, "electron_polaron_binding_meV": 36, "electron_polaron_mass_m_e": 4.7, "hole_frohlich_coupling": 0.607, "hole_polaron_binding_meV": 40, "hole_polaron_mass_m_e": 7.7, "mean_longitudinal_polar_phonon_meV": 66}, "ground_state": {"method": "r²SCAN", "program": "dft", "energy_above_hull_meV_per_atom": 492, "magnetic_order": "none"}, "notes_on_the_results": {"notes": ["ε∞ is 3.12 and ε₀ is 3.30, and 1/ε∞ − 1/ε₀, as a mean over directions, is 0.0171. The longitudinal polar modes that screen most lie between 39 and 119 meV. One mean stands for them only roughly.", "Electrons, at a point near k = (0.16, 0.16, 0.16): the conductivity mass is 4.2, and α uses ⟨√m⟩² = 4.2. Summed over the polar modes, α is 0.54, and with a mean phonon of 66 meV the length √(ħ/2mω) is 3.7 Å. The polaron is bound by 35.5 meV, and its mass is 4.7. With the band's anisotropy, the coupling adds to the polaron's mass, to first order, as α = 0.63 would in a round band. By direction and band, the masses run from about 1.9 to 9.8 or more, so one mass stands for them only roughly. So heavy a carrier, with so short a length, may really be a small polaron, which this model doesn't describe.", "Holes, at M: the conductivity mass is 6.8, and α uses ⟨√m⟩² = 5.3, over 2 bands. Summed over the polar modes, α is 0.61, and with a mean phonon of 66 meV the length √(ħ/2mω) is 3.3 Å. The polaron is bound by 40.1 meV, and its mass is 7.7. By direction and band, the masses run from about 3.1 to 16 or more, so one mass stands for them only roughly. So heavy a carrier, with so short a length, may really be a small polaron, which this model doesn't describe. Many carriers would lie further from the edge than the band was followed, so the conductivity mass and the polaron's mass are rough.", "Each band within 0.12 eV of an edge is calculated out to 0.4 Å⁻¹ from it, and interpolated smoothly between the calculated directions. The conductivity mass is from the carriers' mean squared speed in those bands, by Boltzmann's weights. Their kT is set to two fifths of the phonons' energy, so that a parabolic band's current would be carried at that energy.", "For the coupling and the range of masses, a band is taken as a parabola in each direction, which understates α and the polaron's mass where it flattens further out. Where it doesn't reach the phonons' energy, the parabola is fitted where it comes nearest to that, and is rough. In the coupling, a split-off band counts by its Boltzmann factor at 300 K, or is left out if it's over 0.04 eV away and flat in some direction. A polaron's mass is the conductivity mass times the factor that Feynman's whole solution gives for the ellipsoid that best fits its band."]}, "run_times": {"this_property": ["r²SCAN DFPT Γ-point phonons, permittivity and Born charges with their ground state (10 atoms, 54 k-points, further k-points of its own for the field's response): 51 s on 4 vCPUs (AMD EPYC).", "r²SCAN single point with band energies, 2 runs (10 atoms, 54 k-points): 17 s (bands at 49 k-points) and 20 s (bands at 63 k-points) on 4 vCPUs (AMD EPYC).", "Together these used 5.9 vCPU-minutes."]}}